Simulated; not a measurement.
{"formula": "La2Ni2Zn", "space_group": "Immm", "property": "surface energy and work function", "of": {"face": "(1 0 1)", "terminations": ["Zn, with La at 0.77 Å beneath it as cut", "La, with 2 Ni at 1.18 Å beneath it as cut"]}, "method": {"name": "r²SCAN on a slab", "program": "dft", "known_error": "In our r²SCAN tests, work functions were 0.2 eV too low on average and up to 0.7 (37 faces of 16 crystals), and five elements' mean surface energies within 21% of measurement; compounds' are untested."}, "notes": ["The slab has no spin, so any moment that Ni would take up at the face is left out.", "The surface stress is rough: in our test on one face of a metal, it went from 0.8 to 1.9 N/m with the mesh and the thickness.", "The slab's two sides differ, so its energy and stress are their means, and any pair of numbers is in the order of the terminations.", "The slab is bare and stoichiometric. A learned potential (PET-OMat) chose its cut and starting positions, from which r²SCAN relaxed it, with its middle held. A reconstruction may have been missed, and no other thickness was tried."], "structure": {"cell": {"a": 4.41, "b": 5.48, "c": 8.415}, "sites": [["La", "4i", 0, 0, 0.3033], ["Ni", "4g", 0, 0.2473, 0], ["Zn", "2b", 0, 0.5, 0.5]], "relaxed_in": "r²SCAN", "starting_structure": "a calculated one from the Materials Project", "slab": {"atoms": 20, "thickness_A": 15.6, "surface_cell": {"a": 5.48, "b": 5.48, "gamma": 120.0}}}, "values": {"mean_surface_energy_J_per_m2": 1.08, "work_function_eV": [3.0, 2.16], "mean_tensile_surface_stress_averaged_over_directions_N_per_m": 1.2, "outer_atoms_move_out_from_slab_middle_A": [{"Zn": -0.4}, {"La": -0.04}]}, "ground_state": {"method": "r²SCAN", "program": "dft", "energy_above_hull_meV_per_atom": 3, "magnetic_order": "none"}, "notes_on_the_results": {"notes": ["The cut breaks 15.4 La–Ni (3.09 Å), 15.4 La–Zn (3.20 to 3.37 Å), 11.5 La–La (3.31 to 3.63 Å) and 7.7 Ni–Zn (2.59 Å) bonds per nm², for the two new faces together.", "Another cut of this face gives 1.07 J/m²."]}, "run_times": {"this_property": ["The learned potential PET-OMat, first guess at the structure, which DFT may not use (5 atoms): 9 s on 4 vCPUs (Intel Xeon).", "The learned potential PET-OMat, screening and relaxations of candidate slabs, 3 runs (at most 112 atoms): from 29 s (1 face) to 2.8 min (13 faces) on 16 vCPUs (Intel Xeon), summing to 3.8 min.", "r²SCAN relaxation in a fixed cell, 4 runs (cell with vacuum): from 27 s (15 atoms, 81 k-points, 5 steps) to 79 s (40 atoms, 28 k-points, 6 steps) on 16 vCPUs (AMD EPYC), summing to 3.5 min.", "r²SCAN single point, 6 runs: from 27 s (15 atoms, 169 k-points, cell with vacuum) to 83 s (40 atoms, 60 k-points, cell with vacuum) on 16 vCPUs (AMD EPYC), summing to 4.7 min.", "r²SCAN single point, 2 runs (5 atoms): 21 s (1,700 k-points) and 45 s (2,080 k-points) on 4 vCPUs (AMD EPYC).", "Together these used 3.3 vCPU-hours.", "These runs were for 4 cuts of its faces together."]}}